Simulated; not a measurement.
{"material": "amorphous Mg₀.₉P₀.₁O₁.₁₅ on GaN", "family": "amorphous insulators on GaN and silicon carbide", "design": {"channel": "GaN", "host": "Mg", "guest": "P", "share": 0.1, "nitrogen": 0}, "what": "one cell of amorphous Mg₀.₉P₀.₁O₁.₁₅", "formula": "Mg54O69P6", "method": "Quenched from the melt with the learned potential PET-MAD, which also gave the vibrations, and relaxed with its cell in r²SCAN (our DFT code). The gap with vibrations is from one snapshot, so its difference from the gap at rest is noisy. A gap is at Γ. It passes over one filled level for every 20 anions, and up to as many empty ones that are spread over fewer than ten atoms. The optical permittivity is from r²SCAN in VASP.", "check_against_measurements": {"summary": "Barriers for holes were compared with 18 photoemission values from three groups, mostly of simple oxides on GaN. A change of insulator within one group's values was 0.63 eV off, against 1.03 eV for predicting no change, but among the metal oxides alone it was hardly better than predicting no change. Barriers for electrons failed the same check (1.6 eV off, no better than no change), and oxynitrides, the interface's own dipole and the other properties are unchecked.", "properties": {"barrier for holes": {"bar": "missed, with an error in a change of 0.63 eV, where 0.5 was allowed and predicting no change gives 1.03", "least_change_taken_as_resolved": "0.65 eV"}}, "failed": {"barrier for electrons": "an error in a change of 1.63 eV, against a bar of 0.50 and 1.60 for predicting no change"}}, "known_limit": "Against 12 measured cases on GaN and SiC, ten of this method's conduction edges were within about 0.8 eV, as often high as low. MgO's was about 3 eV too low, and that of an oxide of Al and Ti 1.5 eV too high. So a change in the barrier for electrons between insulators was no better than predicting none.", "caveats": ["By our own rule, a cell is partly crystallised if its cations' strongest Bragg peak is over half a perfect crystal's. Glassy ones have 0.15 to 0.4 of it, and some lie between.", "The hybrid's gaps of these glasses can miss those of real films by about 2 eV either way. Silica's is 9.9 eV against a measured 8.9 (Afanas'ev and Stesmans, 2000), and MgO's barriers on GaN are 2.3 eV for holes and 0.1 for electrons, against a measured 1.2 and 2.8 (Supardan and colleagues, 2019)."], "quench_ps": 14.4, "partly_crystallised": false, "density_g_cm3": 2.748, "optical_permittivity_zz": 2.683, "gap_ev": {"r2scan": 3.569, "hse06": 4.571, "dielectric_dependent_pbe0": 6.473, "dielectric_dependent_pbe0_with_vibrations": 6.456}, "cations": {"Mg": {"anions_around": 4.352, "median_bond_angstrom": 2.006}, "P": {"anions_around": 4.0, "median_bond_angstrom": 1.542}}, "largest_force_left_ev_angstrom": 0.058, "structure_from_learned_potential": {"lattice_angstrom": [[11.619, 0.0, 0.0], [0.0, 11.619, 0.0], [0.0, 0.0, 11.619]], "sites_fractional": [["O", 0.997, 0.7977, 0.4374], ["Mg", 0.5029, 0.2723, 0.7034], ["O", 0.1072, 0.1669, 0.617], ["Mg", 0.6889, 0.9181, 0.0574], ["O", 0.6545, 0.5234, 0.4009], ["O", 0.1361, 0.7681, 0.2725], ["O", 0.9994, 0.9696, 0.2655], ["O", 0.3451, 0.2953, 0.5638], ["Mg", 0.2604, 0.6778, 0.1949], ["Mg", 0.5922, 0.1463, 0.4179], ["O", 0.9569, 0.6595, 0.272], ["O", 0.3903, 0.1913, 0.1618], ["O", 0.4873, 0.7071, 0.7762], ["O", 0.602, 0.658, 0.5922], ["Mg", 0.7674, 0.2165, 0.2532], ["O", 0.5574, 0.6044, 0.1628], ["Mg", 0.0247, 0.0225, 0.6116], ["O", 0.2431, 0.8606, 0.8565], ["Mg", 0.121, 0.2125, 0.4459], ["Mg", 0.946, 0.354, 0.489], ["Mg", 0.9983, 0.1351, 0.2439], ["Mg", 0.4768, 0.5527, 0.3131], ["Mg", 0.8067, 0.7092, 0.2175], ["Mg", 0.7931, 0.7053, 0.9858], ["Mg", 0.1891, 0.3151, 0.6326], ["Mg", 0.6598, 0.6996, 0.4373], ["O", 0.8992, 0.2487, 0.8696], ["Mg", 0.3085, 0.1112, 0.2817], ["Mg", 0.2633, 0.6851, 0.4742], ["Mg", 0.8814, 0.92, 0.3847], ["O", 0.7734, 0.6153, 0.8169], ["O", 0.4675, 0.4063, 0.4268], ["O", 0.496, 0.3717, 0.1538], ["O", 0.1036, 0.6171, 0.4249], ["Mg", 0.7135, 0.2619, 0.6678], ["O", 0.4045, 0.7504, 0.5846], ["O", 0.8943, 0.7476, 0.6809], ["O", 0.5915, 0.1746, 0.5847], ["O", 0.3819, 0.751, 0.0817], ["Mg", 0.6111, 0.0643, 0.8695], ["Mg", 0.9061, 0.0823, 0.9284], ["O", 0.1461, 0.1936, 0.1723], ["O", 0.274, 0.8565, 0.4386], ["O", 0.5474, 0.9725, 0.4503], ["Mg", 0.3429, 0.0006, 0.8324], ["Mg", 0.4439, 0.3517, 0.9656], ["Mg", 0.5435, 0.0136, 0.6159], ["Mg", 0.6273, 0.4709, 0.1001], ["O", 0.1309, 0.4445, 0.2039], ["Mg", 0.2489, 0.7275, 0.9548], ["O", 0.1239, 0.3707, 0.7774], ["O", 0.9628, 0.2119, 0.3885], ["O", 0.6347, 0.7699, 0.9723], ["O", 0.9733, 0.5579, 0.7621], ["P", 0.3826, 0.3048, 0.4372], ["O", 0.6529, 0.9467, 0.7373], ["P", 0.5124, 0.2384, 0.1457], ["O", 0.8666, 0.2561, 0.6066], ["O", 0.879, 0.9854, 0.5433], ["Mg", 0.2381, 0.2721, 0.8721], ["Mg", 0.5691, 0.4762, 0.5507], ["O", 0.8957, 0.2494, 0.1473], ["Mg", 0.7318, 0.2392, 0.9396], ["Mg", 0.1819, 0.4964, 0.9985], ["Mg", 0.5185, 0.7582, 0.2028], ["O", 0.2799, 0.3248, 0.3532], ["O", 0.7238, 0.4015, 0.9772], ["P", 0.0472, 0.7098, 0.352], ["O", 0.3835, 0.3304, 0.8052], ["Mg", 0.6493, 0.9395, 0.3208], ["O", 0.8345, 0.5874, 0.1004], ["O", 0.1534, 0.6487, 0.0682], ["O", 0.4815, 0.9674, 0.9234], ["O", 0.8254, 0.831, 0.1035], ["O", 0.2011, 0.0747, 0.4038], ["O", 0.7444, 0.0605, 0.9746], ["O", 0.1108, 0.3797, 0.4989], ["O", 0.9347, 0.7324, 0.8904], ["Mg", 0.5098, 0.6565, 0.0034], ["O", 0.86, 0.4667, 0.4009], ["O", 0.3108, 0.5871, 0.3317], ["O", 0.7124, 0.3081, 0.4097], ["Mg", 0.1723, 0.9296, 0.3131], ["Mg", 0.1814, 0.0701, 0.0591], ["P", 0.7424, 0.4281, 0.3607], ["O", 0.1841, 0.6759, 0.6337], ["Mg", 0.8185, 0.9306, 0.6935], ["O", 0.4304, 0.1897, 0.3953], ["O", 0.2227, 0.1046, 0.893], ["O", 0.6259, 0.4063, 0.6858], ["O", 0.9514, 0.028, 0.7692], ["Mg", 0.2702, 0.8149, 0.6938], ["Mg", 0.3924, 0.5031, 0.8065], ["Mg", 0.1445, 0.553, 0.7391], ["O", 0.0087, 0.4418, 0.0124], ["Mg", 0.9735, 0.203, 0.7256], ["O", 0.7533, 0.0726, 0.351], ["Mg", 0.4384, 0.8488, 0.444], ["Mg", 0.176, 0.4709, 0.3648], ["Mg", 0.0482, 0.7688, 0.5988], ["O", 0.2765, 0.3594, 0.0126], ["O", 0.6319, 0.2129, 0.807], ["O", 0.5155, 0.5058, 0.9267], ["Mg", 0.0132, 0.5763, 0.1291], ["Mg", 0.4158, 0.9294, 0.0827], ["P", 0.8938, 0.6636, 0.7862], ["O", 0.2765, 0.979, 0.1729], ["Mg", 0.8408, 0.1396, 0.4814], ["O", 0.7537, 0.8044, 0.3494], ["O", 0.5995, 0.1898, 0.2299], ["Mg", 0.9733, 0.899, 0.1169], ["Mg", 0.048, 0.3207, 0.1242], ["O", 0.0353, 0.9985, 0.0016], ["Mg", 0.8475, 0.4168, 0.0852], ["Mg", 0.9735, 0.402, 0.8564], ["O", 0.5483, 0.2186, 0.0198], ["O", 0.2549, 0.5792, 0.8642], ["Mg", 0.2552, 0.9968, 0.5451], ["Mg", 0.663, 0.4784, 0.8363], ["O", 0.1349, 0.9103, 0.6457], ["O", 0.3786, 0.9807, 0.6662], ["Mg", 0.5681, 0.8413, 0.8382], ["Mg", 0.1055, 0.9668, 0.8428], ["Mg", 0.2657, 0.3261, 0.176], ["O", 0.7344, 0.4115, 0.2285], ["O", 0.4309, 0.5462, 0.6448], ["O", 0.5643, 0.9157, 0.1756], ["P", 0.4836, 0.6681, 0.6504], ["O", 0.512, 0.7224, 0.3641]]}, "structure_after_r2scan": {"lattice_angstrom": [[11.651, -0.319, 0.163], [-0.319, 11.681, 0.037], [0.163, 0.037, 11.565]], "sites_fractional": [["O", 0.9865, 0.7797, 0.4365], ["Mg", 0.5077, 0.272, 0.7027], ["O", 0.1115, 0.1678, 0.6141], ["Mg", 0.6871, 0.9194, 0.054], ["O", 0.6726, 0.5329, 0.4102], ["O", 0.1318, 0.7734, 0.2707], ["O", 0.9965, 0.9697, 0.2718], ["O", 0.3524, 0.2985, 0.5617], ["Mg", 0.2512, 0.6817, 0.1948], ["Mg", 0.5969, 0.152, 0.4239], ["O", 0.9485, 0.668, 0.2505], ["O", 0.3915, 0.1892, 0.1657], ["O", 0.4727, 0.714, 0.777], ["O", 0.5944, 0.6662, 0.5953], ["Mg", 0.7611, 0.227, 0.2572], ["O", 0.5513, 0.6054, 0.1603], ["Mg", 0.0285, 0.0213, 0.6152], ["O", 0.2332, 0.8575, 0.8541], ["Mg", 0.1354, 0.2128, 0.4397], ["Mg", 0.9592, 0.3527, 0.488], ["Mg", 0.99, 0.1347, 0.2421], ["Mg", 0.468, 0.5597, 0.3118], ["Mg", 0.7927, 0.7089, 0.2166], ["Mg", 0.7738, 0.7077, 0.9809], ["Mg", 0.1969, 0.3167, 0.6305], ["Mg", 0.6571, 0.7041, 0.4396], ["O", 0.9106, 0.2441, 0.8759], ["Mg", 0.3423, 0.092, 0.2941], ["Mg", 0.2505, 0.6847, 0.4702], ["Mg", 0.8862, 0.9075, 0.3936], ["O", 0.7738, 0.609, 0.8254], ["O", 0.4696, 0.4202, 0.4212], ["O", 0.5104, 0.3657, 0.1396], ["O", 0.0905, 0.6062, 0.4034], ["Mg", 0.7155, 0.2681, 0.6555], ["O", 0.3972, 0.7448, 0.5825], ["O", 0.9102, 0.7389, 0.7035], ["O", 0.5883, 0.1715, 0.5899], ["O", 0.381, 0.749, 0.0797], ["Mg", 0.6038, 0.0759, 0.8759], ["Mg", 0.9097, 0.0812, 0.933], ["O", 0.1331, 0.194, 0.1607], ["O", 0.2737, 0.8557, 0.436], ["O", 0.539, 0.9771, 0.4455], ["Mg", 0.3382, 0.9986, 0.832], ["Mg", 0.4519, 0.3479, 0.9642], ["Mg", 0.5384, 0.0118, 0.6157], ["Mg", 0.6411, 0.4831, 0.1032], ["O", 0.1626, 0.4367, 0.1951], ["Mg", 0.25, 0.7255, 0.9504], ["O", 0.1267, 0.3649, 0.7772], ["O", 0.9768, 0.2128, 0.3885], ["O", 0.6261, 0.7761, 0.967], ["O", 0.9736, 0.5445, 0.7736], ["P", 0.3887, 0.3109, 0.4337], ["O", 0.6469, 0.9545, 0.7356], ["P", 0.5163, 0.2335, 0.1384], ["O", 0.8724, 0.2513, 0.6064], ["O", 0.8817, 0.9831, 0.5453], ["Mg", 0.2395, 0.269, 0.8739], ["Mg", 0.5674, 0.4851, 0.553], ["O", 0.892, 0.255, 0.1535], ["Mg", 0.7444, 0.239, 0.937], ["Mg", 0.1877, 0.4951, 0.0253], ["Mg", 0.5147, 0.7589, 0.1987], ["O", 0.286, 0.3218, 0.3528], ["O", 0.7271, 0.3959, 0.98], ["P", 0.0374, 0.7032, 0.3404], ["O", 0.3884, 0.3237, 0.804], ["Mg", 0.6503, 0.9463, 0.3199], ["O", 0.8037, 0.5886, 0.0951], ["O", 0.1484, 0.6544, 0.0672], ["O", 0.4734, 0.9679, 0.9211], ["O", 0.8177, 0.8303, 0.0989], ["O", 0.2136, 0.0743, 0.4034], ["O", 0.7438, 0.0603, 0.9696], ["O", 0.1231, 0.3828, 0.499], ["O", 0.9415, 0.7043, 0.9153], ["Mg", 0.5042, 0.6516, 0.9996], ["O", 0.8706, 0.4612, 0.4048], ["O", 0.3076, 0.5974, 0.3318], ["O", 0.7054, 0.3147, 0.4208], ["Mg", 0.1703, 0.9326, 0.3138], ["Mg", 0.1811, 0.0688, 0.0628], ["P", 0.7485, 0.4327, 0.3703], ["O", 0.1745, 0.6731, 0.6301], ["Mg", 0.8112, 0.9527, 0.7009], ["O", 0.4434, 0.2015, 0.3939], ["O", 0.2225, 0.1007, 0.8931], ["O", 0.629, 0.4083, 0.678], ["O", 0.953, 0.0283, 0.7726], ["Mg", 0.265, 0.8153, 0.6902], ["Mg", 0.3871, 0.4945, 0.8134], ["Mg", 0.1467, 0.549, 0.742], ["O", 0.0041, 0.4515, 0.0238], ["Mg", 0.981, 0.2076, 0.725], ["O", 0.7505, 0.0854, 0.3557], ["Mg", 0.4365, 0.8432, 0.4422], ["Mg", 0.1841, 0.4696, 0.3571], ["Mg", 0.0442, 0.7648, 0.5981], ["O", 0.285, 0.3595, 0.009], ["O", 0.6429, 0.2226, 0.8061], ["O", 0.5192, 0.5052, 0.9203], ["Mg", 0.984, 0.6175, 0.0692], ["Mg", 0.4148, 0.9275, 0.0816], ["P", 0.9004, 0.6489, 0.801], ["O", 0.2789, 0.9786, 0.1738], ["Mg", 0.8524, 0.1355, 0.4801], ["O", 0.7509, 0.8116, 0.3476], ["O", 0.6014, 0.1863, 0.2207], ["Mg", 0.9667, 0.898, 0.1253], ["Mg", 0.0462, 0.3301, 0.1363], ["O", 0.0313, 0.9943, 0.0055], ["Mg", 0.8456, 0.4172, 0.0931], ["Mg", 0.9827, 0.3967, 0.8685], ["O", 0.5428, 0.2038, 0.0116], ["O", 0.2539, 0.5745, 0.8691], ["Mg", 0.2586, 0.994, 0.5431], ["Mg", 0.665, 0.4659, 0.8357], ["O", 0.1323, 0.9079, 0.6405], ["O", 0.3744, 0.9746, 0.6658], ["Mg", 0.558, 0.8479, 0.8372], ["Mg", 0.1026, 0.9643, 0.8471], ["Mg", 0.2683, 0.3093, 0.1717], ["O", 0.7376, 0.415, 0.2379], ["O", 0.4251, 0.5442, 0.6511], ["O", 0.5626, 0.9179, 0.1754], ["P", 0.4737, 0.6695, 0.6529], ["O", 0.5153, 0.7235, 0.3624]]}, "run_times": ["r²SCAN and HSE06 on the channel's crystal in our DFT code (4 atoms): 11 s on 16 vCPUs (Intel Xeon).", "melt, quench and vibrations of the glass with PET-MAD, 6 runs (129 atoms): 1,423 to 2,950 s each on 4 vCPUs (AMD EPYC, Intel Xeon).", "r²SCAN relaxation of the glass in our DFT code, 6 runs (129 atoms): 160 to 413 s each on 16 vCPUs (Intel Xeon).", "levels of the glass in our DFT code, once with HSE06 and twice with dielectric-dependent PBE0, 6 runs (129 atoms): 601 to 779 s each on 16 vCPUs (Intel Xeon).", "melt and quench of the insulator on the channel with PET-MAD, 10 runs (310 atoms): 1,066 to 3,032 s each on 16 vCPUs (AMD EPYC, Intel Xeon).", "r²SCAN relaxation of the stack in our DFT code, 10 runs (400 atoms): 438 to 1,544 s each on 16 vCPUs (Intel Xeon)."]}